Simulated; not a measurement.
{"defect": "a vacancy of S", "passivant": "NH", "place": "1.5 Å into the monolayer MoS₂ from interface 1, monolayer MoS₂ under amorphous Al₂O₃", "stack": "amorphous Al₂O₃ on monolayer MoS₂", "series": ["the passivants of one S vacancy (at S24, a vacancy of S) in a stack of amorphous Al₂O₃ on monolayer MoS₂, by the passivant"], "model": "The clean cell has 210 atoms and is 12.7 × 11.0 Å in the plane. It repeats 6 Å of monolayer MoS₂ and 13 Å of amorphous Al₂O₃, with no vacuum. The periodic stack alternates unstrained monolayer MoS₂ with amorphous Al₂O₃, whose outermost O atoms are 11 Å apart, across van der Waals gaps. The oxide's faces have 2.9 hydroxyl groups per nm². The oxide was melted and quenched alone, between flat walls, on the learned potential NEP89, and then annealed on the learned potential PET-MAD, while a restraint kept the film from polarising along the normal. This one was chosen from 8 that r²SCAN+rVV10 relaxed, by their energies, gaps, built-in fields and odd coordinations. r²SCAN+rVV10 aged it by keeping whichever of 168 local disturbances lowered it, and relaxed its atoms and its period. It is one model of many possible local structures. The disorder of so small a cell leaves a built-in field of about 0.4 V/nm in the film, in HSE06, which shifts its levels with depth.", "method": "Plane-wave PAW DFT in our DFT code, with waves that fade out about a cutoff of 510 eV and end at 561, the one k-point (¼, ¼, ¼) and 0.01 eV of Gaussian smearing. The meta-GGA r²SCAN and the screened hybrid HSE06 each relaxed all the atoms, at a fixed lattice. In this stack r²SCAN has rVV10 and HSE06 has D3(BJ), and the others have no dispersion. In the model that corrects for periodic images, the sheet has its bulk crystal's permittivities over one layer's spacing, and a further 0.6 Å of vacuum, with smoothed edges, parts it from the insulator on each side. That width was fitted to the far atoms' potentials in 58 charged states of such stacks with glasses, and in five with h-BN. The learned potential PET-MAD, which knows no charge, relaxed 48 starts of the bare defect and 82 with the passivant, and proposed their forms. Rough neutral single points, and then the relaxed states' orbitals, suggested which charges could be stable with the Fermi level between about -0.3 and 2.4 eV on HSE06's scale below. No charge past ±4 was tried, nor past ±2 in a cell that differs from the clean one only by an O atom or an added H. r²SCAN relaxed the likeliest forms, and any that were built by rule, with the charge +4, +3, +2, +1, 0, −1, −2, −3 or −4 when bare and +2, +1, 0, −1 or −2 with the passivant. In each charge that the bare defect or the passivated one held, it also relaxed any new form among the lowest two that another learned potential found from those forms and 32 or more distortions. For the bare and the passivated defect that search had two rounds, whose starts and forms are counted together, repeats included. The second had more and other distortions, and handed up to twice as many forms to r²SCAN. HSE06 relaxed the lowest of them, and further starts. Each charge's lowest state was then solved again with a free spin and a search for lower electronic states. A charge counts only if it stays at the defect, and its periodic images are removed by this study's own solution of Komsa and Pasquarello's model for layered dielectrics. The single points are only of the charges that HSE06 holds. So small a cell can't show a shallow level. A layer's band edges are calculated apart, in the same functional on a k-mesh, and lined up by the potential at its inner atoms. They are the bulk material's, and lack a thin layer's confinement, though a monolayer's are those of the lone sheet. A crystal's have r²SCAN's shift from spin–orbit coupling, which nothing else has, and a glass's lie in the tails of its bands. No energy has vibrations or temperature.", "known_errors": "Against 10 measured activation energies of H₂'s reaction with dangling bonds and of the H's loss, with zero-point terms, HSE06 was 0.35 eV off on average (16% of their size). That missed our marks, but beat predicting no change between like cases. The others' mean misses were: HISS 0.36 eV (17%), r²SCAN 0.39 eV (18%). At the Si and Ge of a channel, its barriers counted from H₂ in the gas were on average 0.33 eV too low (21%), and its energies to free an H atom 0.48 eV too high (18%). Some of the measured barriers count from H₂ dissolved in the oxide, which could move that first error by 0.1 eV (6%) either way. Those are all in Si, SiGe, SiC or SiO₂, and no other material's, passivant's or step's energy was checked. r²SCAN's anharmonic X–H stretches were on average 2.6% from 12 measured ones, some of them on free surfaces. That failed our check, as it did no better between like cases than predicting no change. Against 10 measured levels of dangling bonds at Si and SiC under SiO₂, HSE06 was 0.58 eV off on average (28% of the gap). That failed our check, as it did no better between like cases than predicting no change. On Si its +1/0 levels were on average 0.31 eV too low (28%), and its 0/−1 levels 0.13 eV too high (12%). On SiC those of a C adatom over a second-layer C, which may not be the measured centre, were 2.01 eV too high (62%). Against 46 measured levels of main-group defects in bulk crystals, placed in the middle of such stacks' channels, HSE06 gave a value for 43, and was 0.13 eV off on average (7% of the gap). That missed our marks, but beat predicting no change between like cases. Against 24 measured levels of transition metals placed likewise, HSE06 was 0.18 eV off on average (13% of the gap). That passed our check. Against 9 measured levels in insulators, which are less surely assigned, HSE06 gave a value for 7, and was 0.54 eV off on average (8% of the insulator's calculated gap), mostly too low. That missed our marks, but beat predicting no change between like cases. Against 36 measured valence offsets at insulators, HSE06 was 0.73 eV off on average (36% of their size), mostly too low. That missed our marks, but beat predicting no change between like cases. HSE06's isotropic hyperfine couplings were a median of 22% from 9 measured ones. That missed our marks, but beat predicting no change between like cases. This stack's HSE06 barrier for holes from MoS₂ into amorphous Al₂O₃, as a mean over its interfaces, is 2.48 eV (75%) under one laboratory's measurement, which was probably on sapphire. A 4×4 k-mesh moved r²SCAN's formation energies of seven defects by up to 0.03 eV (about 1%) in a stack on Si that is 12 Å wide, and a Si vacancy's by 0.18 eV (about 5%) in one of 11 Å. The search for forms had one round unless the method says two, and it can miss a lower one, above all in a glass. After one round, a harder search put some charge over 0.1 eV lower in r²SCAN in 18 of 70 random defects, by 0.55 eV on average (19% of those formation energies) and up to 1.3. After two, a third round did so in 8 of 50 others, by 0.47 eV on average (23% of those formation energies) and up to 1.0. A state with fewer than two unpaired electrons had our DFT code's light search for lower electronic states, and its standard one lowered none of 180 such states. In 139 defects, VASP's r²SCAN levels on the same structures differed by 0.02 eV on average (0.8% of the first layer's HSE06 gap). In 73 cases drawn at random, a wider search from another seed found a passivated form over 0.1 eV lower in r²SCAN for 21, by up to 3.44 eV (74% of its binding energy). In 69 cases, VASP's r²SCAN binding energy on the same structures differed by 0.03 eV on average (0.5%).", "notes": ["In HSE06's charge +2 the group has come apart, as H212 has left it.", "In HSE06's charge +1 the group has come apart, as H212 has left it.", "Bare: HSE06's charge −1 has opposed spins, and is a broken-symmetry state."], "conventions": "Edges, levels and orbitals count from each functional's own valence edge of monolayer MoS₂, where that layer comes nearest to the bare defect. A built-in field makes that edge vary with depth, which moves any energy that changes the charge. A binding energy is what it takes to remove the passivant, and a reaction energy is negative where passivation gives energy off. An energy at an edge or at mid-gap has the Fermi level there in monolayer MoS₂, and each defect in its lowest held charge. Atoms keep their numbers in the clean stack, added ones follow those, and z runs across the layers. Each near atom is at its periodic image nearest the defect, so a bond may cross the cell's edge. An IAO charge is an atom's charge in our DFT code's intrinsic atomic orbitals.", "band_edges_eV": {"HSE06": {"monolayer MoS₂": {"valence": 0.0, "conduction": 2.12}, "amorphous Al₂O₃": {"valence": -0.53, "conduction": 4.9}}, "HISS": {"monolayer MoS₂": {"valence": 0.0, "conduction": 2.14}, "amorphous Al₂O₃": {"valence": -1.05, "conduction": 5.46}}, "TASK": {"monolayer MoS₂": {"valence": 0.0, "conduction": 1.76}, "amorphous Al₂O₃": {"valence": -0.02, "conduction": 6.09}}, "r²SCAN": {"monolayer MoS₂": {"valence": 0.0, "conduction": 1.73}, "amorphous Al₂O₃": {"valence": -0.01, "conduction": 4.28}}}, "binding_energy_eV": {"against a free NH radical": {"with both in charge +1": {"HSE06": 6.67, "HISS": 6.39}, "with both in charge 0": {"HSE06": 6.56, "HISS": 6.2, "r²SCAN": 6.41}, "at the valence edge": {"HSE06": 6.82, "HISS": 6.43, "r²SCAN": 6.45}, "at mid-gap": {"HSE06": 6.56, "HISS": 6.2, "r²SCAN": 6.41}, "at the conduction edge": {"HSE06": 5.77, "HISS": 5.02, "r²SCAN": 5.95}}}, "reaction_energy_at_mid-gap_eV": {"exchanging atoms with N₂ molecules and H₂ molecules": {"HSE06": -3.09, "HISS": -2.9, "r²SCAN": -2.94}, "from NH₃, giving off H₂": {"HSE06": -1.97, "HISS": -1.67, "r²SCAN": -1.95}}, "effect on the gap of monolayer MoS₂": {"bare, it has a deep level in the gap; with the passivant, it has a deep level in the gap": ["HSE06", "HISS", "TASK", "r²SCAN"]}, "lowest_held_charges_as_the_Fermi_level_rises_through_that_gap": {"bare": {"HSE06": ["+1", "0", "−1", "−2"], "HISS": ["+1", "0", "−1", "−2"], "TASK": ["0", "−1"], "r²SCAN": ["0", "−1"]}, "passivated": {"HSE06": ["+2", "+1", "0"], "HISS": ["+2", "+1", "0"], "TASK": ["+2", "0"], "r²SCAN": ["+2", "0"]}}, "charge_transition_levels_eV": {"bare": {"+1/0": {"HSE06": 0.11, "HISS": 0.07}, "0/−1": {"HSE06": 1.4, "HISS": 1.14, "TASK": 1.44, "r²SCAN": 1.27}, "−1/−2": {"HSE06": 2.06, "HISS": 1.97, "TASK": 2.06, "r²SCAN": 1.83}}, "passivated": {"+2/+1": {"HSE06": 0.16, "HISS": 0.03, "TASK": 0.24, "r²SCAN": 0.06}, "+2/0": {"HSE06": 0.19, "HISS": 0.15, "TASK": 0.15, "r²SCAN": 0.02}, "+1/0": {"HSE06": 0.22, "HISS": 0.26, "TASK": 0.07, "r²SCAN": -0.02}}}, "agreement_of_the_functionals": {"spread_of_the_binding_energy_at_mid-gap": "0.36 eV, or 5% of HSE06's binding energy", "all_give_the_reaction_with_the_elements_one_sign": true}, "bare_at_mid-gap_in_HSE06": [{"charge": "0", "net_spin_moment_mu_B": 0, "atoms": [{"atom": "Mo38", "bonds_angstrom": {"S25": 2.354, "S27": 2.37, "S28": 2.371, "S40": 2.373, "S39": 2.382}, "iao_charge": 0.37, "iao_charge_in_the_clean_stack": 0.41}, {"atom": "Mo35", "bonds_angstrom": {"S25": 2.355, "S22": 2.374, "S37": 2.375, "S21": 2.383, "S36": 2.384}, "iao_charge": 0.38, "iao_charge_in_the_clean_stack": 0.41}, {"atom": "Mo23", "bonds_angstrom": {"S25": 2.356, "S11": 2.364, "S14": 2.381, "S13": 2.381, "S10": 2.383}, "iao_charge": 0.38, "iao_charge_in_the_clean_stack": 0.41}], "distances_across_the_defect_angstrom": {"Mo38–Mo35": 3.07, "Mo38–Mo23": 3.07, "Mo35–Mo23": 3.08}, "largest_move_of_a_host_atom_angstrom": {"within 5 Å": 0.14, "beyond": 0.1}, "localised_orbitals": [{"eV": -0.17, "spin": "both", "filling": 1.0, "share_on_the_near_atoms": 0.47, "largest_shares": {"Mo23": 0.1, "Mo35": 0.1, "Mo38": 0.1, "Mo41": 0.04}}, {"eV": 1.76, "spin": "both", "filling": 0.0, "share_on_the_near_atoms": 0.74, "largest_shares": {"Mo35": 0.23, "Mo38": 0.2, "Mo23": 0.14}}, {"eV": 1.79, "spin": "both", "filling": 0.0, "share_on_the_near_atoms": 0.76, "largest_shares": {"Mo23": 0.24, "Mo38": 0.18, "Mo35": 0.16}}], "included_correction_for_periodic_images_eV": 0.0}], "passivated_in_HSE06": [{"charge": "+2", "net_spin_moment_mu_B": 0, "atoms": [{"atom": "N211", "bonds_angstrom": {"Mo38": 1.96, "Mo23": 1.969, "Mo35": 1.969}, "bond_angles_degrees": [99.9, 100.1, 100.3], "iao_charge": -0.57}, {"atom": "H212", "bonds_angstrom": {"O134": 0.962}, "iao_charge": 0.39}, {"atom": "Al88", "bonds_angstrom": {"O140": 1.75, "O127": 1.783, "O167": 1.809, "O124": 1.81}, "bond_angles_degrees": [85.0, 98.5, 104.6, 105.4, 119.7, 144.8], "iao_charge": 1.37, "iao_charge_in_the_clean_stack": 1.33}, {"atom": "O134", "bonds_angstrom": {"H212": 0.962, "Al82": 1.848, "Al90": 1.848}, "bond_angles_degrees": [111.2, 114.1, 134.6], "iao_charge": -0.78, "iao_charge_in_the_clean_stack": -0.93}], "new_bonds_angstrom": {"Mo23–N211": 1.97, "Mo35–N211": 1.97, "Mo38–N211": 1.96, "O134–H212": 0.96}, "broken_bonds_angstrom": {"Al88–O134": 2.88}, "largest_move_of_a_host_atom_angstrom": {"within 5 Å": 0.52, "beyond": 0.45}, "localised_orbitals": [{"eV": 0.15, "spin": "both", "filling": 0.0, "share_on_the_near_atoms": 0.44, "largest_shares": {"N211": 0.15, "Mo23": 0.06, "Mo35": 0.06, "Mo38": 0.06}}], "included_correction_for_periodic_images_eV": 0.24}, {"charge": "+1", "net_spin_moment_mu_B": 1, "atoms": [{"atom": "N211", "bonds_angstrom": {"Mo38": 1.989, "Mo35": 1.994, "Mo23": 1.994}, "bond_angles_degrees": [98.2, 98.3, 98.7], "iao_charge": -0.6}, {"atom": "H212", "bonds_angstrom": {"O134": 0.964}, "iao_charge": 0.39}, {"atom": "Al88", "bonds_angstrom": {"O140": 1.757, "O127": 1.785, "O124": 1.807, "O167": 1.825}, "bond_angles_degrees": [83.9, 97.9, 104.4, 104.4, 119.1, 147.9], "iao_charge": 1.37, "iao_charge_in_the_clean_stack": 1.33}, {"atom": "O134", "bonds_angstrom": {"H212": 0.964, "Al90": 1.84, "Al82": 1.91}, "bond_angles_degrees": [109.0, 112.4, 136.8], "iao_charge": -0.78, "iao_charge_in_the_clean_stack": -0.93}], "new_bonds_angstrom": {"Mo23–N211": 1.99, "Mo35–N211": 1.99, "Mo38–N211": 1.99, "Al82–O137": 2.25, "Al99–O135": 2.04, "O134–H212": 0.96}, "broken_bonds_angstrom": {"Al88–O134": 2.81}, "largest_move_of_a_host_atom_angstrom": {"within 5 Å": 0.54, "beyond": 0.5}, "hirshfeld_spins": {"N211": 0.33, "Mo17": 0.07, "Mo42": 0.06, "Mo12": 0.06}, "hyperfine_couplings_MHz": [{"atom": "N211", "isotope": "N-14", "isotropic": 35.8, "principal_values": [16.9, 17.0, 73.5]}, {"atom": "Mo9", "isotope": "Mo-95", "isotropic": 7.5, "principal_values": [4.6, 5.9, 12.1]}, {"atom": "Mo12", "isotope": "Mo-95", "isotropic": 7.6, "principal_values": [4.7, 6.2, 11.9]}, {"atom": "Mo42", "isotope": "Mo-95", "isotropic": 7.5, "principal_values": [4.3, 6.3, 11.8]}], "localised_orbitals": [{"eV": 0.82, "spin": "down", "filling": 0.0, "share_on_the_near_atoms": 0.51, "largest_shares": {"N211": 0.21, "Mo23": 0.05, "Mo35": 0.05, "Mo17": 0.04}}], "included_correction_for_periodic_images_eV": 0.09}, {"charge": "0", "net_spin_moment_mu_B": 0, "atoms": [{"atom": "N211", "bonds_angstrom": {"H212": 1.014, "Mo38": 2.079, "Mo35": 2.082, "Mo23": 2.082}, "bond_angles_degrees": [95.1, 95.2, 95.5, 121.2, 121.5, 121.6], "iao_charge": -0.75}, {"atom": "H212", "bonds_angstrom": {"N211": 1.014}, "iao_charge": 0.32}], "new_bonds_angstrom": {"Mo23–N211": 2.08, "Mo35–N211": 2.08, "Mo38–N211": 2.08, "N211–H212": 1.01}, "largest_move_of_a_host_atom_angstrom": {"within 5 Å": 0.12, "beyond": 0.06}, "included_correction_for_periodic_images_eV": 0.0, "near_atoms_angstrom": {"N211": [0.0, 0.0, -0.51], "H212": [0.0, 0.0, 0.51], "Mo38": [0.02, 1.77, -1.6], "Mo23": [-1.54, -0.88, -1.6], "Mo35": [1.54, -0.89, -1.59], "S10": [-1.55, -2.68, 0.0], "S27": [-1.56, 2.69, -0.06], "S13": [-3.12, 0.01, -0.03], "S21": [1.56, -2.7, -0.01], "S36": [3.12, 0.0, -0.01], "S39": [1.56, 2.71, -0.02], "S25": [0.01, -0.01, -3.2], "O167": [-0.86, 0.37, 3.64], "Mo20": [0.0, -3.65, -1.54], "Mo45": [3.17, 1.83, -1.55], "Mo26": [-3.18, 1.83, -1.56], "Al91": [0.36, -0.79, 4.14], "O109": [0.25, -2.41, 3.47], "O202": [2.01, -0.06, 3.94]}}], "hydrogen's_vibrations_in_r²SCAN": {"charge": "0", "stretches_with_only_that_bond's_atoms_moving_per_cm": [{"bond": "N211–H212", "length_angstrom": 1.018, "with_H": {"harmonic": 3462, "anharmonic_fundamental": 3306}, "with_D": {"harmonic": 2530, "anharmonic_fundamental": 2446}}]}, "higher_forms_with_the_passivant": {"charge +2": {"HSE06": [{"eV_higher": 0.14, "net_spin_moment_mu_B": 0, "new_bonds_angstrom": {"Mo23–N211": 1.97, "Mo35–N211": 1.97, "Mo38–N211": 1.96, "O127–H212": 0.97}, "broken_bonds_angstrom": {"Al52–O127": 2.85, "Al99–O137": 2.42}}], "r²SCAN": [{"eV_higher": 0.12, "net_spin_moment_mu_B": 0, "new_bonds_angstrom": {"Mo23–N211": 1.98, "Mo35–N211": 1.98, "Mo38–N211": 1.97, "O127–H212": 0.97}, "broken_bonds_angstrom": {"Al52–O127": 2.86, "Al99–O137": 2.45}}, {"eV_higher": 0.73, "net_spin_moment_mu_B": 0, "new_bonds_angstrom": {"Mo23–N211": 1.98, "Mo35–N211": 1.98, "Mo38–N211": 1.98, "O167–H212": 0.97}, "broken_bonds_angstrom": {"Al88–O167": 2.65}}, {"eV_higher": 1.08, "net_spin_moment_mu_B": 0, "new_bonds_angstrom": {"Mo23–N211": 1.98, "Mo35–N211": 1.98, "Mo38–N211": 1.98, "O193–H212": 1.0}}]}, "charge +1": {"HSE06": [{"eV_higher": 0.04, "net_spin_moment_mu_B": 1, "new_bonds_angstrom": {"Mo23–N211": 1.99, "Mo35–N211": 1.99, "Mo38–N211": 1.99, "O134–H212": 0.96}, "broken_bonds_angstrom": {"Al88–O134": 2.86}}, {"eV_higher": 0.19, "net_spin_moment_mu_B": 1, "new_bonds_angstrom": {"Mo23–N211": 1.99, "Mo35–N211": 1.99, "Mo38–N211": 1.99, "O127–H212": 0.97}, "broken_bonds_angstrom": {"Al52–O127": 2.72}}], "r²SCAN": [{"eV_higher": 0.03, "net_spin_moment_mu_B": 1, "new_bonds_angstrom": {"Mo23–N211": 2.0, "Mo35–N211": 2.0, "Mo38–N211": 2.0, "O163–H212": 0.97}, "broken_bonds_angstrom": {"Al52–O163": 3.27}}, {"eV_higher": 0.17, "net_spin_moment_mu_B": 1, "new_bonds_angstrom": {"Mo23–N211": 2.0, "Mo35–N211": 2.0, "Mo38–N211": 2.0, "O127–H212": 0.97}, "broken_bonds_angstrom": {"Al52–O127": 2.57, "Al99–O137": 2.41}}, {"eV_higher": 0.72, "net_spin_moment_mu_B": 1, "new_bonds_angstrom": {"Mo23–N211": 2.0, "Mo35–N211": 2.0, "Mo38–N211": 2.0, "O167–H212": 0.97}, "broken_bonds_angstrom": {"Al88–O167": 2.67}}, {"eV_higher": 1.03, "net_spin_moment_mu_B": 1, "new_bonds_angstrom": {"Mo23–N211": 2.0, "Mo35–N211": 2.0, "Mo38–N211": 1.99, "O193–H212": 1.01}}]}, "charge 0": {"r²SCAN": [{"eV_higher": 0.49, "net_spin_moment_mu_B": 0, "new_bonds_angstrom": {"Mo23–N211": 2.02, "Mo35–N211": 2.02, "Mo38–N211": 2.0, "Al49–O129": 2.01, "Al58–O141": 2.08, "Al99–O135": 2.08, "O163–H212": 0.97}, "broken_bonds_angstrom": {"Al52–O163": 3.32, "Al80–O190": 2.35}}, {"eV_higher": 1.17, "net_spin_moment_mu_B": 0, "new_bonds_angstrom": {"Mo23–N211": 2.03, "Mo35–N211": 2.03, "Mo38–N211": 2.02, "Al49–O129": 2.15, "Al58–O141": 2.1, "Al99–O135": 2.06, "O167–H212": 0.97}, "broken_bonds_angstrom": {"Al88–O167": 2.77}}, {"eV_higher": 1.54, "net_spin_moment_mu_B": 0, "new_bonds_angstrom": {"Mo23–N211": 2.02, "Mo35–N211": 2.02, "Mo38–N211": 2.0, "Al58–O141": 2.12, "O193–H212": 1.02}}]}}, "run_times": ["r²SCAN relaxation in our DFT code, 25 runs (209 to 210 atoms): 71 to 1,337 s each on 16 vCPUs (AMD EPYC, AMD EPYC 9755, Intel Xeon).", "search of the defect's forms with the learned potential PET-MAD, 4 runs (209 to 211 atoms): 142 to 321 s each on 16 vCPUs (AMD EPYC, Intel Xeon).", "r²SCAN single point with a search for lower states in our DFT code, 4 runs (209 to 210 atoms): 204 to 1,558 s each on 16 vCPUs (AMD EPYC, Intel Xeon).", "r²SCAN rough single points on the proposed forms in our DFT code, 5 runs (209 to 211 atoms): 25 to 105 s each on 16 vCPUs (AMD EPYC 9755, Intel Xeon, Intel Xeon 6975P-C).", "relaxations with a learned potential, and not DFT, 12 runs (209 to 211 atoms): 6 to 14 s each on one shared H100.", "HSE06 relaxation in our DFT code, 8 runs (209 to 210 atoms): 417 to 2,511 s each on 16 vCPUs (AMD EPYC, AMD EPYC 9755, Intel Xeon, Intel Xeon 6975P-C).", "HSE06 single point with a search for lower states in our DFT code (210 atoms): 40 s on one H200.", "HSE06 single point with a search for lower states in our DFT code, 4 runs (209 atoms): 1,100 to 5,719 s each on 16 vCPUs (AMD EPYC, Intel Xeon).", "HISS single point with a search for lower states in our DFT code, 7 runs (209 to 211 atoms): 54 to 114 s each on one H100.", "HISS single point with a search for lower states in our DFT code (210 atoms): 93 s on one H200.", "TASK single point with a search for lower states in our DFT code, 7 runs (209 to 211 atoms): 12 to 31 s each on one H100.", "TASK single point with a search for lower states in our DFT code (210 atoms): 315 s on 16 vCPUs (AMD EPYC).", "r²SCAN relaxation in our DFT code, 37 runs (210 to 211 atoms): 13 to 28 s each on one H100.", "r²SCAN single point with a search for lower states in our DFT code, 3 runs (211 atoms): 13 to 19 s each on one H100.", "HSE06 relaxation in our DFT code, 6 runs (211 atoms): 17 to 49 s each on one H100.", "HSE06 single point with a search for lower states in our DFT code, 3 runs (211 atoms): 36 to 41 s each on one H100.", "r²SCAN displacements of hydrogen in our DFT code (211 atoms): 280 s on 16 vCPUs (AMD EPYC 9755)."]}